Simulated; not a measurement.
{"formula": "Rb3Y2ScS6", "space_group": "C2/m", "property": "effective masses", "method": {"name": "r²SCAN+rVV10 without spin–orbit coupling or phonons, as the bare bands' conductivity masses, averaged over each edge's carriers at 300 K", "program": "The DFT code and BoltzTraP2 26.3.1", "known_error": "In our tests against HSE06 with spin–orbit coupling, r²SCAN's mean masses were 8% off for the electrons of 12 semiconductors and 13% off for the holes of nine, which were mostly too light."}, "notes": ["A carrier's mass is the harmonic mean over directions.", "The distance to the next band is the least at one k-point, among the states within 0.1 eV of the edge.", "Coordinates of k are in the reciprocal axes of the conventional cell.", "The remaining notes are on the crystal's structure and ground state.", "The gap in r²SCAN+rVV10 is typically 20 to 30% too narrow, by our tests."], "values": {"electron_mass_mₑ": 0.64, "electron_masses_by_direction_mₑ": {"along b": 0.57, "at 5° from a": 0.59, "at 5° from the normal to the ab plane": 0.81}, "electron_density_of_states_mass_mₑ": 1.5, "effective_density_of_conduction_states_at_300_K_per_cm3": 4.4e+19, "conduction_bottom_at": "zone-boundary point k = (0, 1, 0)", "distance_to_the_next_conduction_band_eV": 0.39, "hole_mass_mₑ": 0.88, "hole_masses_by_direction_mₑ": {"along a": 0.62, "along b": 0.63, "normal to the ab plane": 4.8}, "hole_density_of_states_mass_mₑ": 1.7, "effective_density_of_valence_states_at_300_K_per_cm3": 5.7e+19, "valence_top_at": "Γ", "distance_to_the_next_valence_band_eV": 0.0}, "structure": {"cell": {"a": 6.886, "b": 11.926, "c": 7.933, "beta": 106.84}, "sites": [["Rb", "2a", 0, 0, 0], ["Rb", "4g", 0, 0.3309, 0], ["Y", "4h", 0, 0.1665, 0.5], ["Sc", "2d", 0, 0.5, 0.5], ["S", "4i", 0.2428, 0, 0.6914], ["S", "8j", 0.224, 0.3395, 0.6903]], "relaxed_in": "r²SCAN+rVV10", "starting_structure": "a calculated one from the Alexandria database"}, "ground_state": {"method": "r²SCAN+rVV10", "program": "dft", "energy_above_hull_meV_per_atom": 8, "magnetic_order": "none"}, "notes_on_the_results": {"notes": ["Two bands meet at the valence top, to within 5 meV."]}, "run_times": {"this_property": ["r²SCAN+rVV10 single point with band energies, 6 runs (12 atoms, 30 k-points): from 5 s (bands at 55 k-points) to 50 s (bands at 320 k-points) on 16 vCPUs, summing to 1.7 min.", "BoltzTraP2, band interpolation and Boltzmann transport (12 atoms, 6 bands, 650 irreducible k-points): 24 s on 4 vCPUs (Intel Xeon).", "Together these used 28 vCPU-minutes."]}}